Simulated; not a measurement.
{"formula": "Cs2TlPb2F7", "space_group": "C2/m", "property": "Bader charges", "method": {"name": "r²SCAN, with Bader's analysis of the density", "program": "our DFT code", "known_error": "In our tests on over 100 crystals, our DFT code's and VASP's mean charges of an element differed by 0.01 e in the median, and by about 0.3 e at most, in perchlorates, where our DFT code's match a calculation with all the electrons."}, "notes": ["Sites are numbered by element in the order of the structure's list, and are given only where an element's atoms differ by 0.05 e or more.", "A Bader charge is not an oxidation state: in a salt it's usually smaller, and in an alloy it also counts how the atoms share the space.", "Our own script averages the atoms' charges, and gives any maximum of the density on a bond between two like atoms of a non-metal or metalloid to those atoms.", "The values leave out spin–orbit coupling.", "The remaining notes are on the crystal's structure and ground state.", "Without spin–orbit coupling, the gap in r²SCAN of a halide of Tl or Pb is typically about 10% too narrow.", "With spin–orbit coupling a gap in r²SCAN is usually too narrow, so it needn't be nearer the real one than the gap without."], "structure": {"cell": {"a": 6.369, "b": 7.051, "c": 12.578, "beta": 103.27}, "sites": [["Cs", "4i", 0.1875, 0, 0.3722], ["Tl", "2a", 0, 0, 0], ["Pb", "4i", 0.4085, 0, 0.8073], ["F", "2b", 0, 0.5, 0], ["F", "4i", 0.2757, 0, 0.6064], ["F", "8j", 0.129, 0.2021, 0.8214]], "relaxed_in": "r²SCAN", "starting_structure": "a calculated one from the Alexandria database"}, "values": {"mean_charges_e": {"Cs": 0.9, "Tl": 0.88, "Pb": 1.56, "F": -0.83}, "charges_of_unlike_sites_e": {"F1": -0.81, "F2": -0.86, "F3": -0.82}, "mean_basin_volumes_Å3": {"Cs": 37.8, "Tl": 32.1, "Pb": 21.1, "F": 17.3}}, "ground_state": {"method": "r²SCAN", "program": "our DFT code", "energy_above_hull_meV_per_atom": 60, "magnetic_order": "none"}, "run_times": {"this_property": ["Our DFT code, r²SCAN single point with Bader charges (12 atoms, 147 k-points): 26 s on 4 vCPUs (Intel Xeon)."]}}